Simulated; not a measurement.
{"formula": "La2MgO4", "space_group": "Cmce", "property": "infrared spectrum", "method": {"name": "r²SCAN, from the harmonic vibrations at Γ and the Born charges", "program": "dft", "known_error": "In our tests of r²SCAN on 200 measured infrared and Raman lines of 41 crystals, half of the frequencies were within 1.6% and nine in ten within 7%, soft ones worst, but no intensity was compared with a measurement."}, "notes": ["By symmetry, the optical modes are 5Ag + 4B1g + 3B2g + 6B3g, seen in Raman spectra alone; 7B1u + 6B2u + 4B3u, seen in infrared spectra alone; and 4Au, seen in neither.", "Only a few kinds of bond are examined in naming a mode's motion, so it may also stretch others.", "The lines are at their harmonic, transverse frequencies. Stability away from Γ wasn't calculated. Intensities are areas, averaged over directions and for a mole of the formula as it's written. A relative one has the largest as 100, and is null where symmetry forbids the line. Brackets give the direction of the field that is absorbed. Only the main shares of the kinetic energy are given.", "The remaining notes are on the crystal's structure and ground state.", "The gap in r²SCAN is typically 20 to 30% too narrow, by our tests."], "caution": "Some of these results are doubtful; see the notes after them.", "structure": {"cell": {"a": 5.51, "b": 12.469, "c": 5.601}, "sites": [["La", "8f", 0, 0.1375, 0.4891], ["Mg", "4a", 0, 0, 0], ["O", "8e", 0.25, 0.4861, 0.25], ["O", "8f", 0, 0.1776, 0.0559]], "relaxed_in": "r²SCAN", "starting_structure": "a calculated one from the Alexandria database"}, "values": {"infrared_active_lines": 17, "strongest_line_cm-1": 201, "its_intensity_km_per_mol": 1258, "total_intensity_km_per_mol": 6102, "highest_polar_longitudinal_frequency_cm-1": 703, "lines": [{"frequency_cm-1": 63, "symmetry": "B1g", "relative_intensity": null, "raman_active": true, "kinetic_energy": "La 83%, O 17%"}, {"frequency_cm-1": 74, "symmetry": "B2g", "relative_intensity": null, "raman_active": true, "kinetic_energy": "La 74%, O 26%"}, {"frequency_cm-1": 84, "symmetry": "Au", "relative_intensity": null, "raman_active": false, "kinetic_energy": "La 72%, O 28%"}, {"frequency_cm-1": 100, "symmetry": "B3u (∥ a)", "relative_intensity": 64, "raman_active": false, "kinetic_energy": "O 83%"}, {"frequency_cm-1": 111, "symmetry": "B3g", "relative_intensity": null, "raman_active": true, "kinetic_energy": "La 100%"}, {"frequency_cm-1": 119, "symmetry": "B1u (∥ c)", "relative_intensity": 0, "raman_active": false, "kinetic_energy": "La 96%"}, {"frequency_cm-1": 123, "symmetry": "Ag", "relative_intensity": null, "raman_active": true, "kinetic_energy": "La 97%"}, {"frequency_cm-1": 148, "symmetry": "B2u (∥ b)", "relative_intensity": 0, "raman_active": false, "kinetic_energy": "La 92%"}, {"frequency_cm-1": 155, "symmetry": "B1g", "relative_intensity": null, "raman_active": true, "kinetic_energy": "O 93%"}, {"frequency_cm-1": 159, "symmetry": "B3g", "relative_intensity": null, "raman_active": true, "kinetic_energy": "La 96%"}, {"frequency_cm-1": 173, "symmetry": "Ag", "relative_intensity": null, "raman_active": true, "kinetic_energy": "O 87%"}, {"frequency_cm-1": 177, "symmetry": "Au", "relative_intensity": null, "raman_active": false, "kinetic_energy": "O 76%, La 21%"}, {"frequency_cm-1": 191, "symmetry": "B1u (∥ c)", "relative_intensity": 86, "raman_active": false, "kinetic_energy": "O 60%, La 21%, Mg 19%"}, {"frequency_cm-1": 201, "symmetry": "B2u (∥ b)", "relative_intensity": 100, "raman_active": false, "kinetic_energy": "O 59%, La 23%, Mg 18%"}, {"frequency_cm-1": 210, "symmetry": "B2g", "relative_intensity": null, "raman_active": true, "kinetic_energy": "O 79%, La 21%"}, {"frequency_cm-1": 216, "symmetry": "B1g", "relative_intensity": null, "raman_active": true, "kinetic_energy": "O 90%"}, {"frequency_cm-1": 235, "symmetry": "Ag", "relative_intensity": null, "raman_active": true, "kinetic_energy": "La 85%"}, {"frequency_cm-1": 242, "symmetry": "B3u (∥ a)", "relative_intensity": 18, "raman_active": false, "kinetic_energy": "O 74%, Mg 17%"}, {"frequency_cm-1": 245, "symmetry": "B2u (∥ b)", "relative_intensity": 91, "raman_active": false, "kinetic_energy": "Mg 69%, O 28%", "motion": "stretches Mg–O"}, {"frequency_cm-1": 252, "symmetry": "B1u (∥ c)", "relative_intensity": 4, "raman_active": false, "kinetic_energy": "Mg 88%", "motion": "stretches Mg–O"}, {"frequency_cm-1": 269, "symmetry": "Au", "relative_intensity": null, "raman_active": false, "kinetic_energy": "O 94%"}, {"frequency_cm-1": 270, "symmetry": "B1u (∥ c)", "relative_intensity": 3, "raman_active": false, "kinetic_energy": "O 87%"}, {"frequency_cm-1": 294, "symmetry": "B3g", "relative_intensity": null, "raman_active": true, "kinetic_energy": "O 97%"}, {"frequency_cm-1": 329, "symmetry": "Ag", "relative_intensity": null, "raman_active": true, "kinetic_energy": "O 96%"}, {"frequency_cm-1": 330, "symmetry": "B2u (∥ b)", "relative_intensity": 0, "raman_active": false, "kinetic_energy": "O 91%"}, {"frequency_cm-1": 342, "symmetry": "B2g", "relative_intensity": null, "raman_active": true, "kinetic_energy": "O 95%"}, {"frequency_cm-1": 373, "symmetry": "B3g", "relative_intensity": null, "raman_active": true, "kinetic_energy": "O 98%"}, {"frequency_cm-1": 392, "symmetry": "B3u (∥ a)", "relative_intensity": 37, "raman_active": false, "kinetic_energy": "O 54%, Mg 46%"}, {"frequency_cm-1": 399, "symmetry": "B1u (∥ c)", "relative_intensity": 25, "raman_active": false, "kinetic_energy": "O 64%, Mg 34%"}, {"frequency_cm-1": 419, "symmetry": "B1u (∥ c)", "relative_intensity": 22, "raman_active": false, "kinetic_energy": "O 85%"}, {"frequency_cm-1": 421, "symmetry": "Ag", "relative_intensity": null, "raman_active": true, "kinetic_energy": "O 100%", "motion": "stretches Mg–O"}, {"frequency_cm-1": 490, "symmetry": "Au", "relative_intensity": null, "raman_active": false, "kinetic_energy": "Mg 95%", "motion": "stretches Mg–O"}, {"frequency_cm-1": 490, "symmetry": "B2u (∥ b)", "relative_intensity": 1, "raman_active": false, "kinetic_energy": "Mg 93%", "motion": "stretches Mg–O"}, {"frequency_cm-1": 508, "symmetry": "B1g", "relative_intensity": null, "raman_active": true, "kinetic_energy": "O 100%", "motion": "stretches Mg–O"}, {"frequency_cm-1": 524, "symmetry": "B3g", "relative_intensity": null, "raman_active": true, "kinetic_energy": "O 100%"}, {"frequency_cm-1": 541, "symmetry": "B2u (∥ b)", "relative_intensity": 3, "raman_active": false, "kinetic_energy": "O 95%"}, {"frequency_cm-1": 660, "symmetry": "B3u (∥ a)", "relative_intensity": 15, "raman_active": false, "kinetic_energy": "O 72%, Mg 28%", "motion": "stretches Mg–O"}, {"frequency_cm-1": 671, "symmetry": "B1u (∥ c)", "relative_intensity": 14, "raman_active": false, "kinetic_energy": "O 74%, Mg 26%", "motion": "stretches Mg–O"}, {"frequency_cm-1": 674, "symmetry": "B3g", "relative_intensity": null, "raman_active": true, "kinetic_energy": "O 100%", "motion": "stretches Mg–O"}]}, "ground_state": {"method": "r²SCAN", "program": "dft", "energy_above_hull_meV_per_atom": 35, "magnetic_order": "none"}, "notes_on_the_results": {"notes": ["The second strongest line, at 245 cm⁻¹, is 91% as strong as the strongest, so a small error could make them change places.", "The Born charges, as means over directions and each element's atoms, are 4.14 for La, 1.94 for Mg and −2.55 for O. A line's dipole needn't follow from the mean Born charges, since their principal values run from −3.28 to −1.89 for O."]}, "run_times": {"this_property": ["r²SCAN DFPT Γ-point phonons, permittivity and Born charges with their ground state (14 atoms, 48 k-points, further k-points of its own for the field's response): 29 s on 16 vCPUs (AMD EPYC).", "r²SCAN DFPT Γ-point phonons with their ground state (14 atoms, 200 k-points): 53 s on 16 vCPUs (AMD EPYC).", "Together these used 22 vCPU-minutes."]}}